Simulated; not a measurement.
{"formula": "Li4DyEr3S8", "space_group": "R-3m", "property": "orbital make-up of the electronic states", "method": {"name": "r²SCAN, with Löwdin's projections of the states", "program": "our DFT code", "known_error": "In our tests on 61 crystals, our DFT code and VASP agreed within 0.05 eV on a centre and 1 point on a share nine times in ten, but another choice of orbitals often changes a share by 10 to 60% of itself, and typically moves a centre by 0.1 eV, or by 0.3 for an early metal's d and 0.7 for a metal's p."}, "notes": ["Our DFT code projects the states on free atoms' orbitals, made orthogonal by Löwdin's method, and our own script averages over energy, so counts and shares are approximate.", "A shell's centre is the mean energy of the middle 80% of its filled states, over all its element's atoms, and its marks are the means around their 10% and 90% points. Its count includes its share of the bonds, so a formally empty shell has one too.", "Energies are from the valence-band top, and states are counted down to −17 eV. A shell may have gaps between its marks, so its centre is a mean and needn't be a level. Weight in a distant band can pull a mark far out, and the centre too.", "The shares of the highest filled and the lowest empty state are means over any states that are degenerate with them. Those within 0.3 eV can differ, since a flatter band nearby can outweigh that state.", "The rest of the states lies in shells that aren't named, such as most elements' outer s, or in no orbital, as between the atoms. Most metals' empty p shells aren't projected on, so their neighbours' counts and shares take in part of that weight.", "The d shells of Dy and Er are wide enough to take in part of the neighbours' states, so their weight in the filled states can be too high.", "The remaining notes are on the crystal's structure and ground state.", "Dy and Er are calculated as trivalent, with their 4f electrons held in the core, so those moments and levels are left out. Their PAW files are pslibrary's, regenerated with an added f projector that was set by agreement with VASP.", "The gap in r²SCAN is usually too narrow, but the 4f levels that are left out, above all Pr's and Tb's, can really lie inside a wide gap, and make the real one narrower still."], "structure": {"cell": {"a": 7.749, "c": 18.479}, "sites": [["Li", "3a", 0, 0, 0], ["Li", "9e", 0.5, 0, 0], ["Dy", "3b", 0, 0, 0.5], ["Er", "9d", 0.5, 0, 0.5], ["S", "6c", 0, 0, 0.2491], ["S", "18h", 0.1656, 0.8344, 0.0839]], "relaxed_in": "r²SCAN", "starting_structure": "a calculated one from the Alexandria database"}, "values": {"filled_shells": {"Dy 5d": {"electrons_per_atom": 1.9, "centre_eV": null, "lower_mark_eV": null, "upper_mark_eV": -1.2}, "Er 5d": {"electrons_per_atom": 1.8, "centre_eV": null, "lower_mark_eV": null, "upper_mark_eV": -1.2}, "S 3p": {"electrons_per_atom": 4.9, "centre_eV": -1.82, "lower_mark_eV": -3.2, "upper_mark_eV": -0.7}}, "shares_within_0.3_eV_of_the_valence_band_top_percent": {"S 3p": 97, "Er 5d": 1, "the rest": 2}, "shares_within_0.3_eV_of_the_conduction_band_bottom_percent": {"Er 5d": 58, "Dy 5d": 21, "S 3p": 10, "the rest": 10}, "shares_of_the_highest_filled_state_percent": {"S 3p": 98, "the rest": 2}, "shares_of_the_lowest_empty_state_percent": {"Er 5d": 62, "Dy 5d": 20, "S 3p": 9, "the rest": 10}}, "ground_state": {"method": "r²SCAN", "program": "our DFT code", "energy_above_hull_meV_per_atom": 0, "magnetic_order_without_4f_moments": "none"}, "notes_on_the_results": {"notes": ["Part of Dy 5d lies far down, among the s bands, which pull its lower mark down to −11.5 eV, and can pull its centre too, which comes out at −3.30 eV, so neither is given as a value.", "Part of Er 5d lies far down, among the s bands, which pull its lower mark down to −11.5 eV, and can pull its centre too, which comes out at −3.37 eV, so neither is given as a value."]}, "run_times": {"this_property": ["Our DFT code, r²SCAN single point with density of states (16 atoms, 4×4×4 k-mesh, 9×9×9 k-mesh for the density of states): 10 s on 16 vCPUs (AMD EPYC)."]}}